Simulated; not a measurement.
{"formula": "NaSr3PtO6", "space_group": "R-3c", "property": "electric field gradients and quadrupole couplings", "method": {"name": "r²SCAN", "program": "dft", "known_error": "In our tests on 74 crystals, none a known magnet or with a U, 83 quadrupole couplings lay typically 10% from the measured ones, but small ones can be far off, and in four salts with nearly degenerate d orbitals Fe's Mössbauer splittings were mostly 1.6 to 3 times too large."}, "notes": ["The gradients are for atoms at rest. Vzz is the tensor's principal value of largest size. A coupling is the size of eQVzz/h, for the isotope's tabulated quadrupole moment Q (Stone, IAEA, INDC(NDS)-0833, 2021).", "Spin–orbit coupling is left out, which can move the gradients at and beside Pt. In our tests it moved some heavy elements' by next to nothing, and Bi's in Bi₂Se₃ by over half.", "The gradients are those of the magnetic state, whose order, uneven filling of the orbitals or slight distortion can give a site a gradient or an asymmetry that the structure's symmetry forbids. Where it makes a site's atoms differ, the largest is given. An NQR line leaves out the hyperfine field of that order, which would split it.", "The remaining notes are on the crystal's structure and ground state.", "Without a U, r²SCAN can turn an insulating oxide or halide with moments into a metal.", "The magnetic orders were compared without spin–orbit coupling, which is strong on Pt, and can change which is lowest.", "r²SCAN can give a metal moments that are too large, or that the real one lacks, and can choose the wrong order."], "caution": "Some of these results are doubtful; see the notes after them.", "values": {"sites": {"Na": {"Vzz_1e21_V_per_m2": -1.4, "asymmetry": 0.0, "Vzz_axis": "along c", "isotope": "23Na", "quadrupole_coupling_size_MHz": 3.53, "highest_NQR_line_MHz": 1.76}, "Sr": {"Vzz_1e21_V_per_m2": -5.72, "asymmetry": 0.33, "isotope": "87Sr", "quadrupole_coupling_size_MHz": 42.2, "highest_NQR_line_MHz": 6.97}, "Pt": {"Vzz_1e21_V_per_m2": null}, "O": {"Vzz_1e21_V_per_m2": 11.2, "asymmetry": 0.15, "isotope": "17O", "quadrupole_coupling_size_MHz": 6.92, "highest_NQR_line_MHz": 2.07}}}, "structure": {"cell": {"a": 9.624, "c": 11.558}, "sites": [["Na", "6a", 0, 0, 0.25], ["Sr", "18e", 0.3591, 0, 0.25], ["Pt", "6b", 0, 0, 0], ["O", "36f", 0.0233, 0.18, 0.3992]], "relaxed_in": "r²SCAN", "starting_structure": "a calculated one from the Open Quantum Materials Database"}, "ground_state": {"method": "r²SCAN", "program": "dft", "energy_above_hull_meV_per_atom": 0, "magnetic_order": "ferromagnetic"}, "notes_on_the_results": {"notes": ["In 10²¹ V/m², Vzz comes out as −7.08 (asymmetry 0.00) at Pt. That isn't given as a value, since it's what is left of large parts that cancel, on which our codes have disagreed.", "At Sr and O, a coarser mesh of k-points may change the gradient by up to a quarter, or by 0.04 × 10²¹ V/m² where it is small.", "The remaining notes are on the crystal's structure and ground state.", "The Pt ions lie on a symmetry axis and, by a rough count from the net moment, may have their d level partly filled. Uniform strains that split it led to no clearly lower state, but no run started from a Jahn–Teller distortion that alternates from ion to ion. So r²SCAN could have missed a gap that needs such a distortion, or an order of the orbitals or charges.", "The ground state's Fermi level lies about 0.3 eV below a gap of about 2.8 eV, with 2 holes between them for every 22 atoms."]}, "run_times": {"this_property": ["r²SCAN single point with electric field gradients, 2 runs (22 atoms, spin-polarised): 19 s (275 k-points) and 2.3 min (686 k-points) on 16 vCPUs."]}}